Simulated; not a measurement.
{"material": "I4/mcm W₂B(001) on P6/mmm ThIr₅(10-10)", "family": "joints between two conductors", "design": {"substrate": "ThIr5", "film": "W2B", "fit": 1}, "method": "One abrupt interface between two stoichiometric slabs in vacuum, at 0 K, with the film strained to the substrate. Indices are on the axes of each space group's standard setting. Each crystal was relaxed beforehand in r²SCAN+rVV10 in VASP. The learned potential PET-MAD ranked its faces and endings, and with D3 chose the arrangement, and but for magnetic metals and some other magnets set the film's thinning and inner displacements and each slab's far face, which DFT holds as they are. r²SCAN+rVV10 in our DFT code (PAW, 480 eV, dipole correction) relaxed up to 6 Å on each side of the interface, and the same atoms of each slab alone, for up to three pairs of endings. The values are those of the pair with the highest work of separation less the cost of its two cuts, which is the potential's less what the bare slabs gain in DFT.", "check_against_measurements": {"summary": "The works were compared with published values for 30 pairs. The 6 pairs of solid elements, whose values rest on estimated surface energies, were 0.27 J/m² off (root mean square), but the 24 of a metal on a carbide, nitride or boride, mostly measured as liquid drops and then raised by 28% (the median by which the solid metals' calculated surface energies exceed their liquids' measured surface tensions), were 1.3 J/m² too high on average, and their differences hardly beat predicting none (1.15 against 1.26 J/m²). The work functions of 41 faces, nearly all of elements, were 0.31 eV off, and 0.11 eV too low on average. Works between other compounds, and the distance, are unchecked. About a fifth of the library was added after this comparison: most of its magnets, ordered alloys and semimetals, every crystal of over 24 atoms, and those with Pr, Nd or a noble gas.", "properties": {"work of separation": {"bar": "missed, with an error in a change of 1.18 J/m², against a bar of 0.45 and 1.44 for predicting no change", "least_change_taken_as_resolved": "1.45 J/m²"}, "contact potential": {"bar": "missed, with an error in a change of 0.41 eV, against a bar of 0.30 and 0.82 for predicting no change", "least_change_taken_as_resolved": "0.45 eV"}}}, "warnings": ["Nothing tests how far the two crystals would react in time, or whether this interface could be grown. Other faces, endings or oxygen contents can give very different values."], "substrate": {"formula": "ThIr5", "space_group": "P6/mmm", "lattice_lengths_A": [5.281, 5.281, 4.333], "face": "(10-10)", "cells_in_the_ending": 1, "outer_planes_before_relaxing": "Ir, Ir₂ at 0.8 Å, Ir at 1.5 Å", "on_the_relaxed_bare_face": "each element's outermost atom lies at a depth of 0.0 Å for Ir and 2.8 Å for Th", "bare_work_function_eV": 5.62}, "film": {"formula": "W2B", "space_group": "I4/mcm", "lattice_lengths_A": [5.542, 5.542, 4.753], "face": "(001)", "cells_in_the_ending": 1, "outer_planes_before_relaxing": "W₄, B₂ at 1.2 Å, W₄ at 2.4 Å", "on_the_relaxed_bare_face": "each element's outermost atom lies at a depth of 0.0 Å for W and 1.0 Å for B", "note": "The lattice lengths are the unstrained crystal's, and the bare levels the strained film's.", "bare_work_function_eV": 5.25}, "fit": "3 cells of W₂B(001) on 4 of ThIr₅(10-10), with [010] along [1-210], in 91.5 Å² and 162 atoms; the film is strained by +4.2% and −4.7% in the plane and +0.5% along its normal", "values": {"work_of_separation_J_per_m2": 5.3, "shortest_distance_across_A": 2.4, "contact_potential_eV": -0.37}, "standard_errors": {}, "definitions": {"work_of_separation_J_per_m2": "The energy to part the interface into two relaxed slabs, with the film still strained.", "shortest_distance_across_A": "The shortest distance between an atom of the substrate and one of the film.", "contact_potential_eV": "The film's work function less the substrate's, on the bare faces that join."}, "search": ["the learned potential PET-MAD, with D3's dispersion, relaxed 48 placings of 6 pairs of endings, and has a work of separation of 5.96 J/m² for this one", "ThIr₅ ends, before relaxing and in one cell of its face, in Ir, Ir₂ at 0.8 Å, Ir at 1.5 Å", "W₂B ends, before relaxing and in one cell of its face, in W₄, B₂ at 1.2 Å, W₄ at 2.4 Å"], "other_endings": ["in the same DFT with W₂B ending in B, W₄ at 1.2 Å, B₂ at 2.4 Å (the cut goes through a plane of B₂, and leaves it partly filled, with B), which ranks 0.41 J/m² behind: contact potential −0.50 eV and work of separation 4.96 J/m², with a bare work function of 5.13 eV for W₂B and B–Ir nearest across (its joined cell's furthest atom, of Ir, moved 1.98 Å; less sure, for a rearranged joined cell and a slab that may have changed form)", "in the same DFT with ThIr₅ ending in ThIr, Ir at 1.5 Å, Ir₂ at 2.3 Å, which ranks 1.00 J/m² behind: contact potential +1.70 eV and work of separation 4.35 J/m², with a bare work function of 3.55 eV for ThIr₅ and W–Ir nearest across (its joined cell's furthest atom, of Ir, moved 1.76 Å; less sure, for a rearranged joined cell)"], "bonding": "shortest distance across 2.40 Å (W–Ir, the film's atom first); contacts within 1.17 times their covalent radii and 0.7 Å of both atoms' shortest: W–Ir 43.7 per nm² at 2.40–3.15 Å", "structure": {"cell_A": [[0.0, 5.281, 0.0], [-17.331, 0.0, 0.0], [0.0, 0.0, 38.4]], "symbols": "Th Ir Ir Ir Ir Ir Th Ir Ir Ir Ir Ir Th Ir Ir Ir Ir Ir Th Ir Ir Ir Ir Ir Th Ir Ir Ir Ir Ir Th Ir Ir Ir Ir Ir Th Ir Ir Ir Ir Ir Th Ir Ir Ir Ir Ir Th Ir Ir Ir Ir Ir Th Ir Ir Ir Ir Ir Th Ir Ir Ir Ir Ir Th Ir Ir Ir Ir Ir B B W W W W B B W W W W B B W W W W B B W W W W B B W W W W B B W W W W B B W W W W B B W W W W B B W W W W B B W W W W B B W W W W B B W W W W B B W W W W B B W W W W B B W W W W", "substrate_atoms": 72, "positions_from_the_learned_potential_A": [[-13.04, 2.4, 7.46], [-10.83, 0.15, 7.21], [-13.0, 5.08, 8.63], [-10.84, 1.02, 9.67], [-10.84, 3.68, 9.23], [-13.0, 2.53, 10.29], [-13.06, 5.22, 11.8], [-10.84, 2.68, 11.72], [-13.0, 2.64, 13.26], [-10.83, 3.96, 14.02], [-10.83, 1.32, 14.02], [-12.98, 5.26, 14.79], [-13.03, 2.61, 16.13], [-10.9, 0.0, 16.35], [-13.12, 5.17, 18.31], [-10.83, 1.01, 18.8], [-10.93, 3.74, 18.47], [-13.05, 2.4, 18.93], [-8.7, 2.4, 7.46], [-6.5, 0.15, 7.21], [-8.67, 5.08, 8.63], [-6.51, 1.02, 9.67], [-6.51, 3.68, 9.23], [-8.67, 2.53, 10.29], [-8.72, 5.22, 11.8], [-6.51, 2.68, 11.72], [-8.67, 2.64, 13.26], [-6.5, 3.96, 14.02], [-6.5, 1.32, 14.02], [-8.65, 5.25, 14.95], [-8.68, 2.59, 16.07], [-6.44, 0.02, 16.47], [-8.65, 5.11, 18.06], [-6.56, 1.17, 18.95], [-6.47, 3.78, 18.73], [-8.77, 2.54, 18.88], [-4.37, 2.4, 7.46], [-2.17, 0.15, 7.21], [-4.34, 5.08, 8.63], [-2.18, 1.02, 9.67], [-2.17, 3.68, 9.23], [-4.34, 2.53, 10.29], [-4.39, 5.22, 11.8], [-2.17, 2.68, 11.72], [-4.33, 2.64, 13.26], [-2.17, 3.96, 14.02], [-2.17, 1.32, 14.02], [-4.35, 0.02, 14.8], [-4.5, 2.67, 16.1], [-2.29, 0.21, 16.32], [-4.3, 5.16, 18.41], [-1.9, 1.06, 18.74], [-2.22, 3.71, 18.08], [-4.19, 2.42, 18.88], [-0.04, 2.4, 7.46], [-15.17, 0.15, 7.21], [-0.0, 5.08, 8.63], [-15.17, 1.02, 9.67], [-15.17, 3.68, 9.23], [-0.0, 2.53, 10.29], [-0.06, 5.22, 11.8], [-15.17, 2.68, 11.72], [0.0, 2.64, 13.26], [-15.16, 3.96, 14.02], [-15.16, 1.32, 14.02], [-17.33, 5.24, 14.97], [-17.27, 2.55, 16.06], [-15.03, 0.03, 16.39], [-17.27, 5.05, 17.69], [-15.42, 1.32, 18.7], [-15.23, 3.97, 19.11], [-0.13, 2.85, 19.01], [-1.04, 1.46, 31.19], [-3.93, 4.1, 31.19], [-2.92, 0.56, 30.47], [-16.49, 2.35, 30.46], [-2.05, 3.2, 30.47], [-0.03, 4.99, 30.47], [-3.93, 4.1, 29.26], [-1.04, 1.46, 29.26], [-0.04, 3.21, 28.1], [-2.04, 4.99, 28.1], [-16.48, 0.57, 28.1], [-2.92, 2.34, 28.1], [-1.04, 1.46, 26.87], [-3.93, 4.1, 26.87], [-2.93, 0.57, 25.7], [-16.47, 2.34, 25.7], [-2.03, 3.22, 25.7], [-0.05, 4.97, 25.7], [-3.91, 4.09, 24.54], [-1.04, 1.45, 24.53], [-0.08, 3.23, 23.31], [-2.04, 4.98, 23.26], [-16.51, 0.57, 23.29], [-2.94, 2.32, 23.28], [-1.05, 1.44, 22.03], [-3.93, 4.08, 22.17], [-3.03, 0.47, 20.89], [-16.32, 2.34, 21.12], [-2.05, 3.15, 20.84], [-0.04, 5.04, 20.7], [-12.59, 1.46, 31.19], [-15.48, 4.1, 31.19], [-14.47, 0.56, 30.47], [-10.71, 2.35, 30.46], [-13.6, 3.2, 30.47], [-11.59, 4.99, 30.47], [-15.48, 4.1, 29.26], [-12.59, 1.46, 29.26], [-11.59, 3.21, 28.1], [-13.6, 4.99, 28.1], [-10.71, 0.57, 28.1], [-14.48, 2.34, 28.1], [-12.59, 1.46, 26.87], [-15.48, 4.1, 26.87], [-14.51, 0.59, 25.73], [-10.68, 2.33, 25.72], [-13.57, 3.23, 25.73], [-11.6, 4.98, 25.72], [-15.48, 4.1, 24.51], [-12.56, 1.46, 24.57], [-11.58, 3.23, 23.35], [-13.56, 4.99, 23.38], [-10.69, 0.56, 23.29], [-14.48, 2.3, 23.4], [-12.55, 1.44, 22.16], [-15.48, 4.13, 22.26], [-14.34, 0.5, 20.92], [-10.71, 2.42, 20.95], [-13.59, 3.23, 21.15], [-11.58, 5.0, 20.88], [-6.82, 1.46, 31.19], [-9.7, 4.1, 31.19], [-8.69, 0.56, 30.47], [-4.93, 2.35, 30.46], [-7.83, 3.2, 30.47], [-5.81, 4.99, 30.47], [-9.7, 4.1, 29.26], [-6.82, 1.46, 29.26], [-5.81, 3.21, 28.1], [-7.82, 4.99, 28.1], [-4.93, 0.57, 28.1], [-8.7, 2.34, 28.1], [-6.81, 1.46, 26.87], [-9.7, 4.1, 26.87], [-8.72, 0.59, 25.72], [-4.9, 2.32, 25.73], [-7.81, 3.22, 25.72], [-5.84, 4.97, 25.73], [-9.7, 4.1, 24.57], [-6.83, 1.45, 24.54], [-5.86, 3.25, 23.41], [-7.85, 4.99, 23.3], [-4.93, 0.58, 23.38], [-8.75, 2.35, 23.32], [-6.87, 1.43, 22.2], [-9.68, 4.14, 22.05], [-8.67, 0.55, 20.77], [-5.05, 2.38, 21.11], [-7.75, 3.2, 21.03], [-5.74, 5.03, 20.95]], "relaxed_positions_A": [[-13.04, 2.4, 7.46], [-10.83, 0.15, 7.21], [-13.0, 5.08, 8.63], [-10.84, 1.02, 9.67], [-10.84, 3.68, 9.23], [-13.0, 2.53, 10.29], [-13.06, 5.22, 11.8], [-10.84, 2.68, 11.72], [-13.0, 2.64, 13.26], [-10.83, 3.96, 14.02], [-10.83, 1.32, 14.02], [-12.97, 5.29, 14.86], [-13.03, 2.68, 16.18], [-10.82, 0.02, 16.37], [-13.15, 5.17, 18.45], [-10.85, 1.01, 18.83], [-10.97, 3.74, 18.52], [-13.09, 2.39, 19.03], [-8.7, 2.4, 7.46], [-6.5, 0.15, 7.21], [-8.67, 5.08, 8.63], [-6.51, 1.02, 9.67], [-6.51, 3.68, 9.23], [-8.67, 2.53, 10.29], [-8.72, 5.22, 11.8], [-6.51, 2.68, 11.72], [-8.67, 2.64, 13.26], [-6.5, 3.96, 14.02], [-6.5, 1.32, 14.02], [-8.66, 5.26, 14.91], [-8.69, 2.6, 16.11], [-6.56, -0.01, 16.46], [-8.66, 5.08, 18.25], [-6.52, 1.15, 18.91], [-6.45, 3.76, 18.81], [-8.79, 2.53, 18.94], [-4.37, 2.4, 7.46], [-2.17, 0.15, 7.21], [-4.34, 5.08, 8.63], [-2.18, 1.02, 9.67], [-2.17, 3.68, 9.23], [-4.34, 2.53, 10.29], [-4.39, 5.22, 11.8], [-2.17, 2.68, 11.72], [-4.33, 2.64, 13.26], [-2.17, 3.96, 14.02], [-2.17, 1.32, 14.02], [-4.37, 0.01, 14.92], [-4.51, 2.67, 16.14], [-2.22, 0.23, 16.31], [-4.28, 5.11, 18.8], [-1.88, 1.05, 18.75], [-2.27, 3.74, 18.07], [-4.12, 2.34, 19.0], [-0.04, 2.4, 7.46], [-15.17, 0.15, 7.21], [-0.0, 5.08, 8.63], [-15.17, 1.02, 9.67], [-15.17, 3.68, 9.23], [-0.0, 2.53, 10.29], [-0.06, 5.22, 11.8], [-15.17, 2.68, 11.72], [0.0, 2.64, 13.26], [-15.16, 3.96, 14.02], [-15.16, 1.32, 14.02], [-17.31, 5.26, 14.98], [-17.27, 2.56, 16.09], [-15.05, 0.09, 16.4], [-17.27, 5.0, 17.71], [-15.48, 1.32, 18.74], [-15.26, 3.93, 19.15], [-0.21, 2.86, 19.07], [-1.1, 1.58, 31.28], [-3.99, 4.22, 31.28], [-2.98, 0.69, 30.56], [-16.55, 2.47, 30.55], [-2.11, 3.33, 30.56], [-0.09, 5.11, 30.56], [-3.99, 4.22, 29.35], [-1.1, 1.58, 29.35], [-0.1, 3.33, 28.19], [-2.1, 5.11, 28.19], [-16.55, 0.69, 28.19], [-2.99, 2.47, 28.19], [-1.1, 1.58, 26.96], [-3.99, 4.22, 26.96], [-3.0, 0.68, 25.77], [-16.54, 2.46, 25.79], [-2.11, 3.34, 25.77], [-0.1, 5.1, 25.79], [-3.98, 4.22, 24.56], [-1.11, 1.57, 24.61], [-0.15, 3.33, 23.39], [-2.09, 5.1, 23.36], [-16.59, 0.67, 23.38], [-2.98, 2.44, 23.36], [-1.1, 1.55, 22.09], [-4.01, 4.22, 22.26], [-3.06, 0.6, 20.98], [-16.38, 2.45, 21.19], [-2.11, 3.28, 20.92], [-0.1, 5.16, 20.75], [-12.66, 1.58, 31.28], [-15.54, 4.22, 31.28], [-14.53, 0.69, 30.56], [-10.77, 2.47, 30.55], [-13.67, 3.33, 30.56], [-11.65, 5.11, 30.56], [-15.54, 4.22, 29.35], [-12.66, 1.58, 29.35], [-11.65, 3.33, 28.19], [-13.66, 5.11, 28.19], [-10.77, 0.69, 28.19], [-14.54, 2.47, 28.19], [-12.65, 1.58, 26.96], [-15.54, 4.22, 26.96], [-14.56, 0.69, 25.81], [-10.76, 2.45, 25.8], [-13.65, 3.34, 25.81], [-11.66, 5.11, 25.8], [-15.55, 4.21, 24.57], [-12.63, 1.58, 24.62], [-11.64, 3.34, 23.42], [-13.64, 5.1, 23.47], [-10.75, 0.68, 23.38], [-14.55, 2.41, 23.47], [-12.62, 1.53, 22.2], [-15.55, 4.24, 22.32], [-14.45, 0.57, 20.99], [-10.78, 2.5, 21.0], [-13.64, 3.33, 21.22], [-11.65, 5.1, 20.95], [-6.88, 1.58, 31.28], [-9.77, 4.22, 31.28], [-8.76, 0.69, 30.56], [-5.0, 2.47, 30.55], [-7.89, 3.33, 30.56], [-5.87, 5.11, 30.56], [-9.77, 4.22, 29.35], [-6.88, 1.58, 29.35], [-5.87, 3.33, 28.19], [-7.88, 5.11, 28.19], [-4.99, 0.69, 28.19], [-8.76, 2.47, 28.19], [-6.88, 1.58, 26.96], [-9.77, 4.22, 26.96], [-8.77, 0.71, 25.8], [-4.97, 2.46, 25.81], [-7.87, 3.34, 25.8], [-5.88, 5.11, 25.81], [-9.77, 4.23, 24.66], [-6.9, 1.58, 24.61], [-5.93, 3.37, 23.49], [-7.93, 5.12, 23.4], [-5.02, 0.72, 23.44], [-8.82, 2.49, 23.41], [-6.96, 1.57, 22.24], [-9.78, 4.25, 22.1], [-8.75, 0.68, 20.88], [-5.13, 2.55, 21.16], [-7.84, 3.34, 21.1], [-5.85, 5.15, 21.02]], "largest_force_eV_per_A": 0.132}, "run_times": ["structure search with the learned potential PET-MAD and D3 (162 atoms): 359 s on 16 vCPUs (AMD EPYC).", "r²SCAN+rVV10 relaxation of a slab in our DFT code, 8 runs (72 to 162 atoms): 231 to 3,982 s each on 16 vCPUs (Intel Xeon).", "r²SCAN+rVV10 single point of a slab in our DFT code, 3 runs (162 atoms): 249 to 269 s each on 60 vCPUs (Intel Xeon).", "r²SCAN+rVV10 single point of a slab in our DFT code, 4 runs (72 to 90 atoms): 68 to 162 s each on 16 vCPUs (Intel Xeon)."]}